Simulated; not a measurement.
{"formula": "Na2Li2SrBi2", "space_group": "R-3m", "property": "orbital make-up of the electronic states", "method": {"name": "r²SCAN+rVV10, with Löwdin's projections of the states", "program": "our DFT code", "known_error": "In our tests on 61 crystals, our DFT code and VASP agreed within 0.05 eV on a centre and 1 point on a share nine times in ten, but another choice of orbitals often changes a share by 10 to 60% of itself, and typically moves a centre by 0.1 eV, or by 0.3 for an early metal's d and 0.7 for a metal's p."}, "notes": ["Our DFT code projects the states on free atoms' orbitals, made orthogonal by Löwdin's method, and our own script averages over energy, so counts and shares are approximate.", "A shell's centre is the mean energy of the middle 80% of its filled states, over all its element's atoms, and its marks are the means around their 10% and 90% points. Its count includes its share of the bonds, so a formally empty shell has one too.", "Energies are from the valence-band top, and states are counted down to −17 eV. A shell may have gaps between its marks, so its centre is a mean and needn't be a level. Weight in a distant band can pull a mark far out, and the centre too.", "The shares of the highest filled and the lowest empty state are means over any states that are degenerate with them. Those within 0.3 eV can differ, since a flatter band nearby can outweigh that state.", "The empty d shell of Sr is projected on for the shares, and not for the counts.", "The d shell of Sr is wide enough to take in part of the neighbours' states, so its weight in the filled states can be too high.", "These states are calculated without spin–orbit coupling, which would split Bi 6p, and could mix or swap the make-up of the band edges.", "The remaining notes are on the crystal's structure and ground state.", "The ground state's two gaps alone don't show whether spin–orbit coupling has inverted the bands.", "Without spin–orbit coupling, the gap in r²SCAN+rVV10 of a compound of Pb, Bi or Po can be far wider than the real one, as it is in PbTe and Bi₂Te₃.", "With spin–orbit coupling a gap in r²SCAN+rVV10 is usually too narrow, unless the bands are inverted, so it needn't be nearer the real one than the gap without."], "caution": "Some of these results are doubtful; see the notes after them.", "structure": {"cell": {"a": 4.953, "c": 27.357}, "sites": [["Na", "6c", 0, 0, 0.1357], ["Li", "6c", 0, 0, 0.4124], ["Sr", "3a", 0, 0, 0], ["Bi", "6c", 0, 0, 0.2566]], "relaxed_in": "r²SCAN+rVV10", "starting_structure": "a calculated one from the Alexandria database"}, "values": {"filled_shells": {"Bi 6s": {"electrons_per_atom": 1.8, "centre_eV": -9.97, "lower_mark_eV": -10.1, "upper_mark_eV": -9.4}, "Bi 6p": {"electrons_per_atom": 4.8, "centre_eV": -1.4, "lower_mark_eV": -2.5, "upper_mark_eV": -0.6}}, "shares_within_0.3_eV_of_the_valence_band_top_percent": {"Bi 6p": 93, "Sr 4d": 3, "the rest": 4}, "shares_within_0.3_eV_of_the_conduction_band_bottom_percent": {"Sr 4d": 31, "Bi 6s": 5, "Bi 6p": 3, "the rest": 61}, "shares_of_the_highest_filled_state_percent": {"Bi 6p": 97, "the rest": 3}, "shares_of_the_lowest_empty_state_percent": {"Bi 6s": 31, "Sr 4d": 4, "Bi 6p": 2, "the rest": 63}}, "ground_state": {"method": "r²SCAN+rVV10", "program": "our DFT code", "energy_above_hull_meV_per_atom": 9, "magnetic_order": "none"}, "notes_on_the_results": {"notes": ["The rest of the states lies in shells that aren't named, such as most elements' outer s, or in no orbital, as between the atoms. At the conduction-band bottom it is so large that the named shells are a poor description. Most metals' empty p shells aren't projected on, so their neighbours' counts and shares take in part of that weight."]}, "run_times": {"this_property": ["Our DFT code, r²SCAN+rVV10 single point with density of states, 2 runs (7 atoms, 7×7×7 k-mesh, 13×13×13 k-mesh for the density of states): 19 to 22 s each on 16 vCPUs (Intel Xeon).", "Of these, the runs added for the analysis of the shells (methods run: r²SCAN+rVV10) used 5.9 vCPU-minutes.", "Of these, the runs added for the analysis of the band edges (methods run: r²SCAN+rVV10) used 5.1 vCPU-minutes.", "A calculation may also rest on runs that weren't added for it."]}}